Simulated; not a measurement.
{"formula": "Mn2V2O7", "space_group": "P2_1/c", "property": "effective masses", "method": {"name": "r²SCAN+U without spin–orbit coupling or phonons, as the bare bands' conductivity masses, averaged over each edge's carriers at 300 K", "program": "The DFT code and BoltzTraP2 26.3.1"}, "notes": ["A carrier's mass is the harmonic mean over directions.", "The distance to the next band is the least at one k-point, among the states within 0.1 eV of the edge.", "The moments are held in their order, which a real crystal may have lost at 300 K. Another order, even of nearly the same energy, can halve or double a heavy mass.", "These masses can depend strongly on the U, and with the same U two codes differed by a quarter in one of our tests. Real carriers in such a crystal may hop as small polarons, which are left out.", "The remaining notes are on the crystal's structure and ground state.", "In our tests on oxides of divalent Mn or Ni, the gap in r²SCAN with a U was mostly too narrow, by up to 1.8 eV.", "r²SCAN+U can choose the wrong magnetic order, or give one to a crystal that really has none."], "caution": "Some of these results are doubtful; see the notes after them.", "values": {"electron_mass_mₑ": 8.7, "electron_masses_by_direction_mₑ": {"along b": 7.0, "at 7° from [10−1]": 8.9, "at 13° from [101]": 11}, "electron_density_of_states_mass_mₑ": 8.0, "effective_density_of_conduction_states_at_300_K_per_cm3": 5.6e+20, "distance_to_the_next_conduction_band_of_its_spin_eV": 0.0, "hole_mass_mₑ": 7.3, "hole_masses_by_direction_mₑ": {"normal to the ab plane": 5.0, "along b": 5.5, "along a": 36}, "hole_density_of_states_mass_mₑ": 5.8, "effective_density_of_valence_states_at_300_K_per_cm3": 3.5e+20, "distance_to_the_next_valence_band_of_its_spin_eV": 0.0}, "structure": {"cell": {"a": 4.957, "b": 10.43, "c": 5.445, "beta": 97.53}, "sites": [["Mn", "4e", 0.3935, 0.1536, 0.5977], ["V", "4e", 0.1448, 0.6192, 0.3338], ["O", "2a", 0, 0, 0], ["O", "4e", 0.1188, 0.2142, 0.2859], ["O", "4e", 0.2958, 0.5421, 0.1126], ["O", "4e", 0.3864, 0.6926, 0.5418]], "relaxed_in": "r²SCAN+U (U = 1.7 eV on Mn and 1 eV on V)", "starting_structure": "a calculated one from the Alexandria database"}, "ground_state": {"method": "r²SCAN+U", "program": "dft", "energy_above_hull_meV_per_atom": 6, "magnetic_order": "antiferromagnetic"}, "notes_on_the_results": {"notes": ["The magnetic cell is twice as large as the crystal's primitive cell. That folds the bands, so the next band can be the same one, brought from another wavevector.", "The remaining notes are on the crystal's structure and ground state.", "The crystal lies 6 meV per atom above another structure of this formula, a measured one (COD 9009314) in space group C2/m."], "on_the_method": {"known_error": "We have no test on magnets or on bands as narrow as its electrons' and holes', whose masses depend strongly on the functional and the U, and whose real carriers often hop as small polarons."}}, "run_times": {"this_property": ["r²SCAN+U single point with band energies, 8 runs (44 atoms, 72 k-points, spin-polarised): from 27 s (bands at 1 k-point) to 2.9 min (bands at 160 k-points) on 16 vCPUs (AMD EPYC), summing to 16 min.", "BoltzTraP2, band interpolation and Boltzmann transport (44 atoms, 24 bands, 352 irreducible k-points): 7 s on 4 vCPUs (Intel Xeon).", "Together these used 4.2 vCPU-hours."]}}